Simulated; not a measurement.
{"material": "amorphous Ta₅₅W₃₄Ge₁₁ oxide", "family": "optical oxide films and glasses", "design": {"base": "Ta", "second": "W", "second_percent": 34, "third": "Ge", "third_percent": 11, "fourth": null, "fourth_percent": 0}, "nominal_atomic_percent": {"Ge": 3.04, "O": 72.34, "Ta": 15.21, "W": 9.41}, "method": "One cell of this glass, which learned potentials quenched from the melt and DFT then relaxed. One cell's values scatter about the glass's. Springs kept the hot anions from pairing. So fast a quench leaves more disorder than a real glass has, and the composition may really crystallise or unmix. VASP then calculated the cells in r²SCAN+rVV10 at one k-point, without spin. A cell counts as relaxed if no force is over 0.15 eV/Å. A learned potential proposes how the ions follow a strain or a field, and directions in which it slides are pinned. That can leave one cell's modulus a fifth too high. The moduli are Voigt's averages, an upper bound. Neighbours are counted within 1.32 times the cation's usual distance to its three nearest anions, and their means are over the cations. The mean bond length averages each kind of bond's median. The formation energy is from the elements' crystals and molecules, whose runs had their own cutoff and k-meshes, with no correction. The electrons' responses are plain r²SCAN's. The spectrum is of independent electrons on a finer mesh, with the empty bands raised by HSE06's shift. Tauc's line is fitted where α is 30,000 to 200,000 per cm, and no gap is given where it ends well below the cells' lowest transitions. The index is at 633 nm, from ε∞ in a finite field, with that spectrum's dispersion.", "check_against_measurements": {"summary": "Against measurements on dense films and bulk glasses of oxides and oxynitrides, this method's mean error, and its root-mean-square error in a change, were: density 1% low and 5% (45 cases); Young's modulus 18% low and 21% (29 cases); index 1% high and 3% (34 cases); dielectric constant κ 3% low and 37% (76 cases); Tauc gap 13% low and 23% (31 cases, and 1 with no value). Over amorphous materials of all sorts, they were 1% high and 2% for 50 bond lengths, and 1% high and 13% for 53 coordination numbers. No formation energy or thermal conductivity was compared.", "properties": {"density": {"bar": "met", "least_change_taken_as_resolved": "12%"}, "Young's modulus": {"bar": "missed, with an error in a change of 21% (23% among films), against a bar of 11% and 64% for predicting no change", "least_change_taken_as_resolved": "26%"}, "refractive index": {"bar": "missed, with an error in a change of 4.1% among films, against a bar of 3.5% and 19% for predicting no change", "least_change_taken_as_resolved": "7%"}, "dielectric constant κ": {"bar": "missed, with an error in a change of 37% (45% among films), against a bar of 15% and 90% for predicting no change", "least_change_taken_as_resolved": "57%"}, "Tauc gap": {"bar": "missed, with an error in a change of 23%, against a bar of 9% and 39% for predicting no change", "least_change_taken_as_resolved": "26%"}, "mean bond length": {"bar": "missed, with an error in a change of 2.7% among films, against a bar of 2% and 22% for predicting no change", "least_change_taken_as_resolved": "4%"}, "mean coordination number": {"bar": "missed, with an error in a change of 13% (15% among films), against a bar of 10% and 69% for predicting no change", "least_change_taken_as_resolved": "17%"}}}, "atoms_in_the_cell": {"Ge": 3, "O": 73, "Ta": 16, "W": 9}, "density_g_per_cm3": 5.921, "youngs_modulus_gpa": 43.319, "mean_coordination": 5.179, "mean_bond_length_angstrom": 1.897, "formation_energy_ev_per_atom": -2.607, "static_dielectric_constant": 10.271, "refractive_index": 1.893, "tauc_gap_ev": 4.425, "bulk_modulus_gpa": 34.024, "shear_modulus_gpa": 16.819, "electronic_dielectric_constant": 3.437, "hse06_gap_between_levels_at_gamma_ev": 4.239, "failures": [], "structure_from_the_learned_potential": {"cubic_cell_side_angstrom": 11.891, "positions_angstrom": {"Ge": [[4.212, 8.937, 0.963], [0.654, 11.336, 4.004], [6.188, 1.013, 6.492]], "O": [[1.405, 11.47, 2.412], [11.746, 8.194, 2.205], [7.321, 7.515, 2.769], [11.149, 0.43, 4.19], [9.187, 9.193, 3.441], [9.92, 8.074, 10.792], [9.913, 6.554, 3.445], [6.605, 5.581, 1.092], [11.836, 1.615, 6.399], [9.237, 10.815, 10.158], [8.994, 2.068, 5.447], [1.317, 4.057, 6.94], [10.915, 3.503, 7.96], [5.388, 7.117, 7.585], [6.994, 2.353, 3.489], [11.807, 4.731, 10.393], [2.031, 4.962, 4.588], [5.027, 4.491, 8.549], [8.695, 4.533, 6.246], [7.644, 11.358, 2.504], [4.847, 8.379, 11.288], [9.311, 4.606, 9.451], [0.84, 6.173, 0.312], [7.4, 8.35, 0.316], [6.78, 5.086, 4.212], [4.892, 2.613, 10.613], [9.08, 9.981, 0.85], [4.494, 4.809, 2.843], [2.836, 5.47, 8.922], [9.118, 11.067, 5.602], [0.156, 1.992, 9.469], [11.324, 6.053, 7.209], [4.577, 0.5, 6.955], [6.774, 9.565, 4.187], [11.203, 2.818, 11.837], [2.419, 8.556, 0.557], [2.05, 11.564, 5.033], [7.488, 9.059, 9.601], [0.068, 9.764, 4.377], [4.258, 10.083, 5.335], [6.401, 2.714, 6.16], [5.881, 1.237, 1.226], [0.311, 7.096, 4.848], [1.956, 0.682, 7.517], [7.364, 8.957, 6.876], [3.755, 10.743, 0.534], [9.027, 3.809, 3.451], [11.289, 4.625, 1.862], [9.9, 0.321, 7.736], [9.819, 8.282, 5.679], [8.569, 6.686, 7.925], [4.419, 5.39, 11.155], [11.409, 4.498, 4.824], [4.777, 7.232, 1.549], [3.193, 2.498, 3.873], [7.0, 0.566, 10.456], [2.678, 2.775, 8.733], [2.492, 6.633, 6.772], [7.206, 0.473, 7.78], [2.82, 10.05, 7.555], [3.038, 1.391, 1.072], [9.216, 1.887, 9.867], [1.817, 3.886, 1.884], [7.478, 3.087, 11.668], [2.222, 3.68, 11.25], [6.425, 0.211, 4.966], [4.955, 7.505, 4.194], [5.709, 9.602, 2.018], [4.32, 4.875, 6.043], [6.649, 6.62, 9.969], [3.453, 9.421, 2.763], [4.486, 0.038, 3.114], [2.249, 6.635, 2.638]], "Ta": [[8.364, 9.439, 5.373], [6.395, 0.662, 3.091], [7.719, 9.311, 2.115], [9.776, 5.102, 7.686], [0.615, 4.166, 0.186], [5.662, 6.642, 11.594], [3.551, 3.981, 9.888], [7.094, 7.646, 8.398], [0.962, 2.427, 7.836], [5.998, 6.156, 2.761], [7.611, 3.56, 4.944], [10.95, 8.207, 4.084], [10.222, 0.825, 5.872], [1.026, 5.731, 6.105], [8.598, 0.352, 9.1], [10.636, 3.244, 9.983]], "W": [[8.707, 9.219, 11.074], [3.152, 11.794, 1.861], [2.897, 4.09, 3.293], [6.298, 1.884, 11.463], [4.885, 9.244, 3.931], [4.15, 5.737, 7.513], [3.016, 11.452, 6.626], [1.33, 7.439, 1.447], [10.449, 4.851, 3.401]]}}, "structure_relaxed_by_dft": {"cubic_cell_side_angstrom": 11.852, "positions_angstrom": {"Ge": [[4.194, 8.928, 0.921], [0.626, 11.322, 3.978], [6.168, 0.989, 6.499]], "O": [[1.398, 11.415, 2.393], [11.677, 8.181, 2.197], [7.303, 7.509, 2.772], [11.078, 0.462, 4.131], [9.166, 9.186, 3.43], [9.908, 7.996, 10.758], [9.863, 6.528, 3.455], [6.581, 5.574, 1.092], [11.832, 1.613, 6.33], [9.293, 10.76, 10.129], [8.916, 2.065, 5.43], [1.317, 4.036, 6.918], [10.864, 3.492, 7.933], [5.367, 7.1, 7.542], [6.892, 2.368, 3.506], [11.781, 4.717, 10.354], [2.03, 4.93, 4.562], [5.011, 4.446, 8.47], [8.648, 4.53, 6.245], [7.644, 11.334, 2.48], [4.831, 8.355, 11.209], [9.269, 4.617, 9.437], [0.87, 6.149, 0.305], [7.366, 8.347, 0.305], [6.751, 5.104, 4.216], [4.902, 2.593, 10.571], [9.098, 9.934, 0.848], [4.487, 4.789, 2.824], [2.832, 5.438, 8.869], [9.108, 11.04, 5.599], [0.13, 1.965, 9.437], [11.306, 6.054, 7.209], [4.558, 0.46, 6.949], [6.736, 9.553, 4.13], [11.159, 2.807, 11.811], [2.401, 8.551, 0.527], [2.023, 11.532, 5.02], [7.481, 9.051, 9.572], [0.054, 9.751, 4.405], [4.212, 10.048, 5.336], [6.357, 2.703, 6.182], [5.82, 1.202, 1.24], [0.305, 7.066, 4.822], [1.931, 0.641, 7.516], [7.304, 8.963, 6.85], [3.765, 10.737, 0.505], [8.971, 3.784, 3.452], [11.265, 4.614, 1.863], [9.897, 0.353, 7.72], [9.757, 8.249, 5.667], [8.556, 6.709, 7.889], [4.426, 5.363, 11.087], [11.359, 4.489, 4.835], [4.75, 7.216, 1.52], [3.212, 2.43, 3.873], [7.012, 0.511, 10.472], [2.681, 2.731, 8.698], [2.504, 6.608, 6.716], [7.186, 0.439, 7.785], [2.77, 9.961, 7.54], [3.028, 1.416, 1.102], [9.149, 1.902, 9.834], [1.834, 3.86, 1.879], [7.481, 3.035, 11.683], [2.234, 3.658, 11.211], [6.439, 0.181, 4.976], [4.926, 7.502, 4.169], [5.675, 9.586, 1.984], [4.356, 4.874, 5.946], [6.657, 6.602, 9.922], [3.409, 9.402, 2.734], [4.484, 11.836, 3.136], [2.242, 6.673, 2.652]], "Ta": [[8.321, 9.426, 5.348], [6.373, 0.65, 3.101], [7.692, 9.302, 2.096], [9.744, 5.109, 7.675], [0.63, 4.15, 0.197], [5.662, 6.624, 11.543], [3.556, 3.961, 9.84], [7.064, 7.648, 8.353], [0.964, 2.392, 7.813], [5.966, 6.163, 2.766], [7.555, 3.56, 4.95], [10.897, 8.197, 4.076], [10.182, 0.847, 5.847], [1.012, 5.705, 6.077], [8.594, 0.336, 9.088], [10.589, 3.238, 9.966]], "W": [[8.718, 9.18, 11.032], [3.153, 11.756, 1.857], [2.915, 4.033, 3.296], [6.285, 1.844, 11.449], [4.843, 9.249, 3.898], [4.14, 5.708, 7.435], [2.991, 11.368, 6.613], [1.315, 7.441, 1.439], [10.401, 4.827, 3.398]]}}, "run_times": ["melt and quench on the learned potential PET-MAD-S 1.6 (with VASP's single points, to correct its pressure), 6 runs (98 to 101 atoms): 8,187 to 12,765 s each on 4 vCPUs (AMD EPYC).", "r²SCAN+rVV10 relaxation in VASP, 6 runs (98 to 101 atoms): 1,130 to 4,461 s each on 16 vCPUs (AMD EPYC).", "r²SCAN response to a field in VASP, 4 runs (98 to 101 atoms): 2,803 to 4,700 s each on 16 vCPUs (AMD EPYC).", "r²SCAN response to a field in VASP (again, by damped steps, as the Born charges had missed their sum rule), 2 runs (101 atoms): 4,470 to 6,234 s each on 16 vCPUs (AMD EPYC).", "r²SCAN+rVV10 force constants in VASP, 4 runs (98 to 101 atoms): 1,278 to 2,250 s each on 16 vCPUs (AMD EPYC).", "r²SCAN+rVV10 elastic constants in VASP, with no result: 2,708 s on 16 vCPUs (AMD EPYC).", "HSE06 levels in VASP, 4 runs (98 to 101 atoms): 343 to 376 s each on 16 vCPUs (AMD EPYC, Intel Xeon).", "r²SCAN optical spectrum in VASP, 4 runs (98 to 101 atoms): 747 to 1,417 s each on 16 vCPUs (AMD EPYC, Intel Xeon).", "r²SCAN+rVV10 elastic constants in VASP, 5 runs (98 to 101 atoms): 2,672 to 3,819 s each on 16 vCPUs (AMD EPYC)."]}